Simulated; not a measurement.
{"formula": "YNpCl6", "space_group": "C2", "property": "band gap", "method": {"name": "HSE06, without phonons or spin–orbit coupling", "program": "dft", "known_error": "We have no test on such magnets, and in our tests on four magnetic dioxides of actinides HSE06 missed the measured gap by 0.3 eV on average."}, "notes": ["The least direct gap is taken within one spin.", "Spin–orbit coupling, which is left out, splits a partly filled f shell, and may change this gap markedly.", "Coordinates of k are in the reciprocal axes of the conventional cell.", "The remaining notes are on the crystal's structure and ground state.", "A partly filled 5f shell has several states in r²SCAN, and a calculation can end in one that is up to 0.1 eV per atom above the lowest, with another gap and another ranking of the magnetic orders.", "The ground state's moments on neptunium are the spins alone, without the orbital moments that spin–orbit coupling brings. The real moments on neptunium, and their order, may be quite different, or they may vanish.", "r²SCAN puts the filled 5f levels of neptunium too high and the empty ones too low, so the real gap may be much wider than r²SCAN's, as it was by 1.5 to 2 eV in our tests of three dioxides.", "r²SCAN+rVV10 can choose the wrong magnetic order, or give one to a crystal that really has none."], "caution": "The crystal's structure or ground state is in some doubt; see the notes after the results.", "structure": {"cell": {"a": 6.962, "b": 12.316, "c": 6.273, "beta": 111.9}, "sites": [["Y", "2a", 0, 0, 0], ["Np", "2a", 0, 0.3282, 0], ["Cl", "4c", 0.2222, 0.1583, 0.2589], ["Cl", "4c", 0.2381, 0.9901, 0.7572], ["Cl", "4c", 0.2488, 0.3477, 0.7476]], "relaxed_in": "r²SCAN+rVV10", "starting_structure": "a calculated one from the Open Quantum Materials Database"}, "values": {"band_gap_eV": 3.58, "gap_type": "indirect", "valence_top_at": "Γ", "conduction_bottom_at": "zone-boundary point k = (0, 1, 0)", "least_direct_gap_eV": 3.62, "least_direct_gap_at": "zone-boundary point k = (0, 1, 0)", "band_gap_with_spin_orbit_eV": null}, "ground_state": {"method": "r²SCAN+rVV10", "program": "dft", "energy_above_hull_meV_per_atom": 88, "band_gap_eV": 1.84, "band_gap_with_spin_orbit_eV": 1.68, "magnetic_order": "ferromagnetic", "kind_of_order_is_decided_in_this_method": false}, "notes_on_the_results": {"notes": ["Both edges belong to the majority spin.", "HSE06 with spin–orbit coupling isn't set up here for magnets. The change that the coupling makes in r²SCAN+rVV10 would leave a gap of 3.42 eV, but what it does to this partly filled shell there needn't hold in HSE06.", "The remaining notes are on the crystal's structure and ground state.", "The magnetic order is undecided, since the lowest states are too close to rank with confidence."]}, "run_times": {"this_property": ["HSE06 single point with band energies, 2 runs (8 atoms, 36 k-points, bands at 4 k-points, spin-polarised): 3.1 to 3.8 min each on 16 vCPUs (Intel Xeon).", "PBEsol+U single point, 2 runs (8 atoms, 12 k-points, spin-polarised): 11 to 77 s each on 4 vCPUs (Intel Xeon).", "PBEsol+U search for the lowest filling of the orbitals (8 atoms, 12 k-points, spin-polarised, light settings): 35 s on 4 vCPUs (Intel Xeon).", "Together these used 2.0 vCPU-hours."]}}